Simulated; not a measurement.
{"formula": "Ga7Sn", "space_group": "I4/mmm", "property": "Mössbauer parameters", "of": {"nucleus": "119Sn"}, "method": {"name": "r²SCAN", "program": "dft", "known_error": "In our tests its isomer shifts missed 27 measured ones by 0.12 mm/s on average, and its splittings were typically a quarter off, and too large for tin(II)."}, "notes": ["The parameters are for atoms at rest. Velocities are for the γ ray of 23.87 keV. The splitting has the sign of eQVzz, for the excited level's tabulated quadrupole moment Q of −132 mb (Stone, IAEA, INDC(NDS)-0833, 2021).", "The isomer shift is against CaSnO₃ or SnO₂, from the density at the nucleus by a straight line that is fitted to the measured shifts of 27 sites. How well it ranks similar crystals hasn't been tested.", "Spin–orbit coupling is left out, which can move the gradients at and beside Sn. In our tests it moved some heavy elements' by next to nothing, and Bi's in Bi₂Se₃ by over half.", "The remaining notes are on the crystal's structure and ground state.", "r²SCAN puts grey tin, the reference for Sn, about 0.1 eV per atom too far below white tin, the metal (against the real difference in Mehl et al., arXiv:2010.07168). So a metal's formation energy can be about 0.1 eV too high for each Sn atom, as our fit to measured intermetallics also finds, with a wide scatter. That changes its energy above the hull only where elemental Sn is a competing phase."], "structure": {"cell": {"a": 4.082, "c": 18.536}, "sites": [["Ga", "2a", 0, 0, 0], ["Ga", "4e", 0, 0, 0.2485], ["Ga", "8g", 0, 0.5, 0.1332], ["Sn", "2b", 0, 0, 0.5]], "relaxed_in": "r²SCAN", "starting_structure": "a calculated one from the Alexandria database"}, "values": {"sites": {"Sn": {"isomer_shift_mm_per_s": 2.63, "quadrupole_splitting_mm_per_s": -0.73, "Vzz_1e21_V_per_m2": 8.81, "asymmetry": 0, "Vzz_axis": "along c"}}}, "ground_state": {"method": "r²SCAN", "program": "dft", "energy_above_hull_meV_per_atom": 170, "magnetic_order": "none"}, "notes_on_the_results": {"notes": ["By Löwdin's projections, Sn's valence shell holds 1.43 s and 2.22 p electrons, of which the p orbital along the axis of Vzz holds 0.69 electrons, and the two across it 0.77 each on average. These counts move charge from anions to cations, so they compare only between sites with like neighbours, and to about 0.03 electron. In our tests an imbalance of under 0.2 electron followed the gradient poorly. In a few test crystals an s electron was worth about +3.6 mm/s of shift, and a p electron −0.4."]}, "run_times": {"this_property": ["r²SCAN single point with electric field gradients (8 atoms, 2,700 k-points): 8 s on 16 vCPUs (AMD EPYC).", "r²SCAN single point with electric field gradients (8 atoms, 1,600 k-points): 50 s on 4 vCPUs (Intel Xeon).", "r²SCAN single point (8 atoms, 576 k-points): 29 s on 4 vCPUs (Intel Xeon).", "Together these used 7.4 vCPU-minutes."]}}